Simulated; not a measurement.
{"formula": "Cs2SbAs", "space_group": "Imm2", "property": "spin–orbit splittings at the band edges", "method": {"name": "r²SCAN with spin–orbit coupling", "program": "dft", "known_error": "In our tests on 11 semiconductors with no atom heavier than tellurium, r²SCAN's split-off energies were typically 5% under the measured ones (in Carrier and Wei, arXiv:cond-mat/0403409), while its gaps are usually too narrow, and its spin splittings have had only one test against measurement (Sakano et al., arXiv:1205.3005)."}, "notes": ["The bands, and so the gap, were made self-consistent with spin–orbit coupling, with no atom moved.", "Coordinates of k are in the reciprocal axes of the conventional cell."], "caution": "The crystal's structure or ground state is in some doubt; see the notes after the results.", "values": {"r²SCAN_gap_without_the_coupling_eV": 0.14, "r²SCAN_gap_with_the_coupling_eV": 0.11, "valence_top_at": "near k = (0.14, 0.01, 0.01)", "conduction_bottom_at": "near k = (0, 0, 0.44)", "valence_spin_splitting_meV": 83, "conduction_spin_splitting_meV": 0}, "structure": {"cell": {"a": 4.096, "b": 11.044, "c": 7.182}, "sites": [["Cs", "4d", 0, 0.1969, 0], ["Sb", "2a", 0, 0, 0.466], ["As", "2b", 0, 0.5, 0.2095]], "relaxed_in": "r²SCAN+rVV10", "starting_structure": "a calculated one from the Alexandria database"}, "ground_state": {"method": "r²SCAN+rVV10", "program": "dft", "energy_above_hull_meV_per_atom": 58, "magnetic_order": "none"}, "notes_on_the_results": {"notes": ["Without the coupling, neither edge is a threefold level that lies clear of the other bands, so no split-off energy is given.", "Spins at the valence edge: the band's two branches lie 83 meV apart, with their spins along [0 1 0]. The edge is a valley away from the k-points at which time reversal makes them meet, so it has no linear coefficient. Of such points the band comes nearest to the edge at Γ, 62 meV lower, near which its branches part by 2αk, with α of 0.26 eV Å along [1 0 0] and next to nothing across it.", "Spins at the conduction edge: the band's two branches lie within 1 meV of each other. The edge is a valley away from the k-points at which time reversal makes them meet, so it has no linear coefficient. Of such points the band comes nearest to the edge at the zone-boundary point k = (0, 0.5, 0.5), 177 meV higher, near which its branches part by 2αk, with α of 0.29 eV Å along [1 0 0] and next to nothing across it.", "The remaining notes are on the crystal's structure and ground state.", "In r²SCAN+rVV10, a gap as narrow as this crystal's is often half the real one, or less."]}, "run_times": {"this_property": ["r²SCAN single point, 2 runs (4 atoms): 7 s (72 k-points) and 15 s (288 k-points) on 4 vCPUs (Intel Xeon).", "r²SCAN single point with band energies, 3 runs (4 atoms, 135 k-points): from 10 s (bands at 8 k-points) to 42 s (bands at 150 k-points) on 4 vCPUs (Intel Xeon), summing to 67 s.", "r²SCAN+SOC single point with band energies (4 atoms, 96 k-points, with a search for the band edges over many further k-points): 26 s on 16 vCPUs (Intel Xeon).", "Together these used 13 vCPU-minutes."]}}